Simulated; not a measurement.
{"formula": "Mn4Fe2GeSi", "space_group": "P-4m2", "property": "relaxed structure and formation energy", "method": {"name": "r²SCAN", "program": "dft", "known_error": "On magnetic metals in our tests, it missed measured formation enthalpies by 0.08 eV per atom and volumes by 2% on average. Its competing phases and elements may have used any of our builds. Put on one zero, their energies agreed within 0.13 meV per atom in nine of ten, but about one magnetic run in fifty ended in another state."}, "notes": ["A learned potential took the relaxation's first steps, and DFT finished it. No distortion of lower symmetry was looked for, except any that an order of spins or orbitals brings, so the crystal may be unstable against one.", "The hull is built from a list of measured and predicted phases of these elements, in the same method. Most of those were relaxed by a learned potential and then loosely by DFT, which in a few left the potential's cell as it was.", "In our tests the cohesive energies of 22 transition metals missed by 0.4 eV per atom on average, and a compound carries its elements' errors in proportion.", "The states at the Fermi level are averaged over about 0.1 eV.", "A label such as Mn1 counts that element's sites, in the structure's order.", "r²SCAN puts the magnetic metals Cr, Fe and Co too low in energy beside many of their compounds, so one that has been made can seem unstable, most of all where that element is among its competing phases. In our tests, the formation energies of CoSb, Co₂P, Zr₂Co, HfCo₂, FeGe, FeSi and Cr₃Si lay about 0.1 to 0.2 eV per atom above measured ones, but those of Pt's alloys with Cr or Fe (CrPt₃, FePt, FePt₃ and Fe₃Pt) lay about as far below.", "r²SCAN can give a metal moments that are too large, or that the real one lacks, and can choose the wrong order.", "r²SCAN's large moments on Mn made several metals' volumes over 5% too large in our tests."], "caution": "Some of these results are doubtful; see the notes after them.", "structure": {"cell": {"a": 3.61, "c": 7.603}, "sites": [["Mn", "1a", 0, 0, 0], ["Mn", "1c", 0.5, 0.5, 0.5], ["Mn", "2g", 0, 0.5, 0.2552], ["Fe", "2g", 0, 0.5, 0.7459], ["Ge", "1b", 0.5, 0.5, 0], ["Si", "1d", 0, 0, 0.5]], "relaxed_in": "r²SCAN", "before_relaxation": {"source": "a calculated one from the Open Quantum Materials Database", "space_group": "P-4m2", "cell": {"a": 3.99, "c": 5.651}, "sites": [["Mn", "1a", 0, 0, 0], ["Mn", "1c", 0.5, 0.5, 0.5], ["Mn", "2g", 0, 0.5, 0.2553], ["Fe", "2g", 0, 0.5, 0.7449], ["Ge", "1b", 0.5, 0.5, 0], ["Si", "1d", 0, 0, 0.5]]}}, "values": {"formation_energy_eV_per_atom": -0.164, "energy_above_hull_meV_per_atom": 45, "cohesive_energy_eV_per_atom": 4.01, "band_gap_eV": 0.0, "states_at_fermi_level_per_eV_per_atom": 0.41, "unenhanced_sommerfeld_coefficient_mJ_per_K2_per_mol_of_atoms": 0.96, "density_g_per_cm3": 7.24, "volume_Å3_per_atom": 12.38, "magnetic_order": "ferrimagnetic", "kind_of_order_is_decided_in_this_method": true, "net_moment_μB_per_formula_unit": 2.73, "dimensions_of_bonding": 3, "is_polar": false, "nearest_neighbours_Å": {"Mn–Fe": 2.55, "Mn–Ge": 2.55, "Mn–Si": 2.55}, "neighbours": {"Mn1": "4 Ge at 2.55 Å, 4 Fe at 2.64 Å and 4 Mn at 2.65 Å [cuboctahedron]", "Mn2": "4 Si at 2.55 Å, 4 Mn at 2.59 Å and 4 Fe at 2.60 Å [cuboctahedron]", "Mn3": "4 Fe at 2.55 Å, 4 Mn (2 at 2.59 and 2 at 2.65 Å), 2 Si at 2.59 Å and 2 Ge at 2.65 Å [cuboctahedron]", "Fe": "8 Mn (4 at 2.55, 2 at 2.60 and 2 at 2.64 Å), 2 Si at 2.60 Å and 2 Ge at 2.64 Å [cuboctahedron]", "Ge": "8 Mn (4 at 2.55 and 4 at 2.65 Å) and 4 Fe at 2.64 Å [cuboctahedron]", "Si": "8 Mn (4 at 2.55 and 4 at 2.59 Å) and 4 Fe at 2.60 Å [cuboctahedron]"}, "shortest_distances_of_other_pairs_Å": {"Fe–Fe": 3.61, "Ge–Ge": 3.61, "Si–Si": 3.61}, "lowest_mixture_of_other_formulas": [{"formula": "MnFeSi", "space_group": "Pnma", "share_of_atoms": 0.333, "formation_energy_eV_per_atom": -0.352, "structure_is_by_analogy": true}, {"formula": "Mn5Ge2", "space_group": "Ibam", "share_of_atoms": 0.259, "formation_energy_eV_per_atom": -0.169, "structure_is_from": "the Materials Project"}, {"formula": "Mn4Ge", "space_group": "I4/m", "share_of_atoms": 0.255, "formation_energy_eV_per_atom": -0.132, "structure_is_from": "our own calculations"}, {"formula": "Fe10Si", "space_group": "C2/m", "share_of_atoms": 0.153, "formation_energy_eV_per_atom": -0.097, "structure_is_by_analogy": true}], "energy_above_that_mixture_meV_per_atom": 45}, "notes_on_the_results": {"notes": ["The crystal's relaxation moved far from the starting structure.", "The formation energy is relative to antiferromagnetic δ-Mn (lower in r²SCAN than its usual form), ferromagnetic bcc Fe, diamond Ge and diamond Si.", "Another structure of this formula, one from OQMD in space group P-4m2 too, with much the same sites but 4% smaller in volume, lies 38 meV per atom above the crystal."]}, "run_times": {"relaxation_and_ground_state": ["The learned potential PET-OMat, first guess at the structure, which DFT may not use (8 atoms): 11 s on 4 vCPUs (AMD EPYC).", "r²SCAN single point, 37 runs (8 atoms, spin-polarised): from 11 s (96 k-points) to 51 s (294 k-points, light settings) on 4 vCPUs (AMD EPYC), summing to 12 min.", "r²SCAN single point, 6 runs (16 atoms, spin-polarised): from 11 s (150 k-points, light settings) to 26 s (392 k-points) on 16 vCPUs (AMD EPYC), summing to 1.8 min.", "r²SCAN relaxation, 7 runs (spin-polarised): from 12 s (8 atoms, 384 k-points, 5 steps) to 2.2 min (16 atoms, 200 k-points, 24 steps) on 16 vCPUs (AMD EPYC), summing to 4.9 min.", "r²SCAN single point (8 atoms, 294 k-points, spin-polarised, light settings): 40 s on 4 vCPUs (AMD EPYC).", "r²SCAN single point with band energies (8 atoms, 784 k-points, bands at 205 k-points, spin-polarised): 25 s on 16 vCPUs (AMD EPYC).", "Together these used 2.7 vCPU-hours."]}}